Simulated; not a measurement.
{"formula": "Ba2IrO4", "space_group": "I4_1/acd", "property": "lattice thermal conductivity", "of": {"temperature_K": 300}, "method": {"name": "the phonons' Boltzmann equation with three-phonon, four-phonon and isotope scattering but none by electrons or spins, and wave-like tunnelling between branches, on forces from r²SCAN", "program": "The DFT code, phono3py 4.13 and FourPhonon 1.3, with our own scripts for the force constants", "known_error": "In our test on six metals, against the lattice's part in published calculations that have the electrons' scattering, three came within 15% and three were about 2 to 4 times too high, and four carbides and nitrides that we checked for their high values were 4 to 9 times too high."}, "notes": ["The crystal is taken as perfectly ordered, and any mixing of its elements on one kind of site, as in a solid solution, would usually lower the conductivity, and greatly if their masses differ widely.", "The conductivity is a mean over directions, for the perfect lattice as it is at 0 K, whether or not that survives to this temperature.", "The force constants were fitted to the forces in 50 randomly displaced supercells, without the long-range forces of Born charges, which need a gap.", "The forces are those of the ferromagnetic state that was calculated, at 0 K. Heat that the spins carry is left out, and so is their scattering of phonons. That scattering would lower the lattice's part, above all where the spins are disordered.", "In r²SCAN the crystal has no gap, or one of under 0.1 eV. Heat that electrons carry, which is most of a good metal's, is left out, and so is their scattering of phonons. In our test, InAs, InSb and black phosphorus, whose calculated gaps are under 0.1 eV, came within 13% of their measured conductivities. Cu, TiC and θ-TaN came within 15% of the lattice's part in published calculations that have that scattering, but W was 4 times as high. Al was about 2 to 3.5 times as high as published even without it. TiN, HfN, TaC and NbC, which were checked for their high values, were 4 to 9 times as high as published lattice parts.", "The strongest bonds set the cubic forces' share, which says little of a loosely held atom.", "The carriers' medians are weighted by the heat that each mode carries, and that of the free path needn't be the product of the other two. These medians follow whichever modes still carry the heat, so more scattering can raise them.", "Branches are counted from the lowest at each wavevector.", "The phonons' mesh has 150 wavevectors, and a listed mode's share of the heat is that of all its equivalent wavevectors together. The modes nearest Γ also stand for the longer waves that the mesh misses, so their shares, and those of the lowest frequencies, depend on the mesh. The four-phonon rates are sampled at random, so the lifetime and share of a mode that is scattered mostly that way can be far off.", "Tunnelling between branches is in the conductivity, and is left out of the shares of the heat and of the medians.", "This cell is nearly made up of copies of a smaller one, whose branches it folds together, so tunnelling's share isn't settled. In our test, on structures that a learned potential relaxed and with its forces, practically pure MgO, Si and AlN in cells of 16 to 64 atoms got 11 to 25% less conductivity than in their own cells, and up to 22% of it counted as tunnelling, against under 1%.", "The heat capacity and the diffusivity too are the vibrations' alone.", "The supercells' electrons are smeared by 0.2 eV, which weakens any anomaly that comes from the Fermi surface.", "Wavevectors q are in the reciprocal axes of the conventional cell.", "The values leave out spin–orbit coupling.", "The remaining notes are on the crystal's structure and ground state.", "Without a U, r²SCAN can turn an insulating oxide or halide with moments into a metal.", "The magnetic orders were compared without spin–orbit coupling, which is strong on Ir, and can change which is lowest.", "r²SCAN can give a metal moments that are too large, or that the real one lacks, and can choose the wrong order."], "caution": "Some of these results are doubtful; see the notes after them.", "structure": {"origin_choice": 2, "cell": {"a": 5.668, "c": 26.893}, "sites": [["Ba", "16d", 0, 0.25, 0.052], ["Ir", "8a", 0, 0.25, 0.375], ["O", "16d", 0, 0.25, 0.2983], ["O", "16f", 0.226, 0.476, 0.125]], "relaxed_in": "r²SCAN", "starting_structure": "a guess, made by putting other elements into another crystal's structure, and relaxing or resizing it with learned potentials"}, "values": {"conductivity_W_per_m_K": 2.7, "conductivity_by_axis_W_per_m_K": {"a": 3.2, "b": 3.2, "c": 1.8}, "isotopically_pure_conductivity_W_per_m_K": 2.7, "conductivity_in_100_nm_grains_W_per_m_K": 2.2, "conductivity_by_axis_within_one_100_nm_grain_W_per_m_K": {"a": 2.7, "b": 2.7, "c": 1.2}, "frequency_below_which_heat_is_carried_in_100_nm_grains_cm-1": {"50%": 63, "90%": 325}, "percent_of_heat_by_the_lowest_three_branches_in_100_nm_grains": 37, "lattice_thermal_diffusivity_mm2_per_s": 1.2, "isochoric_heat_capacity_MJ_per_m3_K": 2.31, "heat_carriers": {"median_free_path_nm": 19, "median_speed_km_per_s": 2.2, "median_lifetime_ps": 7.5, "percent_of_heat_capacity_that_carries_half_the_heat": 0.92}, "frequency_below_which_heat_is_carried_cm-1": {"50%": 61, "90%": 240}, "percent_of_heat_by_frequency_cm-1": {"0 to 50": 36, "50 to 100": 35, "100 to 150": 11, "150 to 200": 5, "200 to 250": 3, "250 to 300": 0, "300 to 350": 3, "350 to 400": 0, "400 to 450": 1, "450 to 500": 3, "over 500": 3}, "percent_of_heat_by_branch": {"1": 16, "2": 19, "3": 7, "4": 8, "5": 15, "6": 1, "7 to 84": 34}, "modes_that_carry_the_most_heat": [{"branch": 5, "at": "q = (1/5, 0, 1/3)", "equivalent_wavevectors": 8, "frequency_cm-1": 61, "speed_km_per_s": 4.5, "lifetime_ps": 9.9, "percent_of_heat": 9.1}, {"branch": 4, "at": "q = (1/5, 0, 0)", "equivalent_wavevectors": 4, "frequency_cm-1": 59, "speed_km_per_s": 4.6, "lifetime_ps": 9.5, "percent_of_heat": 5.2}, {"branch": 5, "at": "q = (1/5, 0, 2/3)", "equivalent_wavevectors": 8, "frequency_cm-1": 66, "speed_km_per_s": 4.2, "lifetime_ps": 7.6, "percent_of_heat": 4.5}, {"branch": 2, "at": "q = (1/5, 0, 1/3)", "equivalent_wavevectors": 8, "frequency_cm-1": 33, "speed_km_per_s": 2.4, "lifetime_ps": 15, "percent_of_heat": 4.1}, {"branch": 1, "at": "q = (0, 0, 1/3)", "equivalent_wavevectors": 2, "frequency_cm-1": 9, "speed_km_per_s": 2.1, "lifetime_ps": 240, "percent_of_heat": 3.2}, {"branch": 2, "at": "q = (0, 0, 1/3)", "equivalent_wavevectors": 2, "frequency_cm-1": 9, "speed_km_per_s": 2.1, "lifetime_ps": 240, "percent_of_heat": 3.2}, {"branch": 2, "at": "q = (1/5, 0, 0)", "equivalent_wavevectors": 4, "frequency_cm-1": 31, "speed_km_per_s": 2.4, "lifetime_ps": 19, "percent_of_heat": 2.9}, {"branch": 1, "at": "q = (1/5, 0, 0)", "equivalent_wavevectors": 4, "frequency_cm-1": 26, "speed_km_per_s": 2.2, "lifetime_ps": 20, "percent_of_heat": 2.8}], "heat_capacity_weighted_anharmonic_linewidth_percent_of_frequency": 4.9, "cubic_forces_at_classical_thermal_displacements_percent_of_harmonic": 19, "four_phonon_percent_of_heat_carrying_phonons_scattering": 21, "tunnelling_percent_of_conductivity": null}, "ground_state": {"method": "r²SCAN", "program": "dft", "energy_above_hull_meV_per_atom": 12, "magnetic_order": "ferromagnetic", "kind_of_order_is_decided_in_this_method": false}, "notes_on_the_results": {"notes": ["The conductivity would be 27% higher without four-phonon scattering, and 1% higher in the relaxation-time approximation.", "Our own correction for the longest sound waves, which phono3py's mesh samples poorly, gives 6% of the conductivity.", "The grains' walls are taken to scatter every phonon. The conductivity in grains includes 0.38 W/(m K) of tunnelling, which was calculated again with the walls' scattering added to the modes' widths. The values by axis within one grain include tunnelling.", "Tunnelling isn't calculated again for the mean values without four-phonon scattering and with one isotope of each element, but is held at 0.38 W/(m K).", "By the fitted force constants, the lowest optical mode at Γ is 42 cm⁻¹, moving the atoms mostly perpendicular to c, with 45% of its kinetic energy on Ir, 42% on Ba and 13% on O; and the lowest mode of the waves that double the cell, at the zone-boundary point q = (0, 0, 1), is 26 cm⁻¹, moving the atoms mostly perpendicular to c, with 50% of its kinetic energy on Ba, 37% on Ir and 12% on O. Under 40 cm⁻¹ the fit can be off by tens of cm⁻¹, and can hide a weak instability. A mode can be low because its atoms are heavy, so these shares needn't show which atom is held most loosely.", "At 300 K its phonons are strongly damped. Heat then also shifts their frequencies, which is left out, and can change the value by a third or more.", "A separate calculation of its harmonic spectrum, by frozen waves, found no imaginary mode at its own wavevectors.", "The remaining notes are on the crystal's structure and ground state.", "The magnetic order is undecided, since the lowest states are too close to rank with confidence.", "Spin–orbit coupling takes the ground state's largest spin moment from 0.46 to 0.29 μB."]}, "run_times": {"this_property": ["Drawing of randomly displaced supercells: 2 s on 4 vCPUs (AMD EPYC).", "r²SCAN single point, 52 runs (spin-polarised): from 71 s (84 atoms, 12 k-points) to 5.8 min (140 atoms, 20 k-points) on 16 vCPUs, summing to 2.5 h.", "r²SCAN single point, 2 runs (140 atoms, 36 k-points, spin-polarised): 4.2 to 6.6 min each on 32 vCPUs (AMD EPYC).", "phono3py and FourPhonon, phonon Boltzmann transport with three-phonon scattering and randomly sampled four-phonon processes, after a fit of force constants to given forces (28 atoms, 150 three-phonon q-points): 3.0 min on 16 vCPUs (Intel Xeon).", "Together these used 47 vCPU-hours."]}}